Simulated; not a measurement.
{"formula": "Ba2CuO2F2", "space_group": "I4/mmm", "property": "relaxed structure and formation energy", "method": {"name": "r²SCAN", "program": "dft", "known_error": "On oxides and halides in our tests, it missed measured formation enthalpies by 0.07 eV per atom and volumes by 1% on average. Its competing phases and elements may have used one too. Put on one zero, their energies agreed within 0.13 meV per atom in nine of ten, but about one magnetic run in fifty ended in another state."}, "notes": ["A learned potential took the relaxation's first steps, and DFT finished it. No distortion of lower symmetry was looked for, except any that an order of spins or orbitals brings, so the crystal may be unstable against one.", "The hull is built from a list of measured and predicted phases of these elements, in the same method. Most of those were relaxed by a learned potential and then loosely by DFT, which in a few left the potential's cell as it was.", "In our tests the cohesive energies of 22 transition metals missed by 0.4 eV per atom on average, and a compound carries its elements' errors in proportion.", "The formation energy is relative to bcc Ba, fcc Cu, O₂ molecules and F₂ molecules.", "Our list of phases has no other structure of this formula, so none was compared.", "Its gap is called direct or indirect in the zone of the magnetic cell, which is twice as large as the crystal's primitive cell and folds its bands.", "r²SCAN can choose the wrong magnetic order, or give one to a crystal that really has none."], "caution": "Some of these results are doubtful; see the notes after them.", "structure": {"cell": {"a": 3.916, "c": 14.592}, "sites": [["Ba", "4e", 0, 0, 0.3716], ["Cu", "2a", 0, 0, 0], ["O", "4c", 0, 0.5, 0], ["F", "4e", 0, 0, 0.1842]], "relaxed_in": "r²SCAN", "before_relaxation": {"source": "a calculated one from the Open Quantum Materials Database", "space_group": "I4/mmm", "cell": {"a": 3.895, "c": 14.591}, "sites": [["Ba", "4e", 0, 0, 0.3709], ["Cu", "2a", 0, 0, 0], ["O", "4c", 0, 0.5, 0], ["F", "4e", 0, 0, 0.1842]]}}, "values": {"formation_energy_eV_per_atom": -2.851, "energy_above_hull_meV_per_atom": 7, "cohesive_energy_eV_per_atom": 5.05, "band_gap_eV": 0.46, "gap_is_direct": false, "least_direct_gap_eV": 1.3, "density_g_per_cm3": 6.06, "volume_Å3_per_atom": 15.98, "magnetic_order": "antiferromagnetic", "kind_of_order_is_decided_in_this_method": true, "net_moment_μB_per_formula_unit": 0.0, "dimensions_of_bonding": 3, "is_polar": false, "nearest_neighbours_Å": {"Cu–O": 1.96, "Cu–F": 2.69, "Ba–O": 2.71}, "neighbours": {"Ba": "4 O at 2.71 Å and 5 F (1 at 2.73 and 4 at 2.89 Å)", "Cu": "4 O at 1.96 Å and 2 F at 2.69 Å [CuO₄ square]", "O": "2 Cu at 1.96 Å (180° apart) and 4 Ba at 2.71 Å", "F": "1 Cu at 2.69 Å and 5 Ba (1 at 2.73 and 4 at 2.89 Å)"}, "shortest_distances_of_other_pairs_Å": {"Ba–Cu": 3.34, "Ba–Ba": 3.75, "Cu–Cu": 3.92}, "lowest_mixture_of_other_formulas": [{"formula": "BaCuO2", "space_group": "Cmcm", "share_of_atoms": 0.571, "formation_energy_eV_per_atom": -1.864, "structure_is_from": "the Materials Project"}, {"formula": "BaF2", "space_group": "Fm-3m", "share_of_atoms": 0.429, "formation_energy_eV_per_atom": -4.183, "structure_is_from": "the Materials Project"}], "energy_above_that_mixture_meV_per_atom": 7}, "notes_on_the_results": {"notes": ["Through its 4 O and 5 F, Ba shares faces with 5 Ba and 4 Cu, edges with 4 Ba, and corners with 8 Ba and 1 Cu. Through its 4 O and 2 F, Cu shares faces with 8 Ba, and corners with 2 Ba and 4 Cu (Cu–O–Cu 180°).", "Without a U, the gap in r²SCAN of a compound with moments on an open d shell can be several times too narrow."]}, "run_times": {"relaxation_and_ground_state": ["The learned potential PET-MAD, first guess at the structure, which DFT may not use (7 atoms): 17 s on 4 vCPUs (AMD EPYC).", "r²SCAN single point, 12 runs: from 9 s (7 atoms, 243 k-points, light settings) to 48 s (7 atoms, 800 k-points, spin-polarised) on 4 vCPUs (AMD EPYC), summing to 4.1 min.", "r²SCAN single point, 2 runs (14 atoms, spin-polarised): 12 s (100 k-points, light settings) and 14 s (200 k-points) on 16 vCPUs (AMD EPYC).", "r²SCAN relaxation, 6 runs (spin-polarised): from 11 s (7 atoms, 400 k-points, 5 steps) to 22 s (14 atoms, 200 k-points, 5 steps) on 16 vCPUs (AMD EPYC), summing to 85 s.", "r²SCAN single point with band energies, 2 runs (14 atoms, 200 k-points, spin-polarised): 15 s (bands at 53 k-points) and 23 s (bands at 116 k-points) on 16 vCPUs (AMD EPYC).", "Together these used 57 vCPU-minutes."]}}